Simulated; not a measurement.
{"material": "amorphous LaNbO₄ on 4H-SiC", "family": "amorphous insulators on GaN and silicon carbide", "design": {"channel": "4H-SiC", "host": "La", "guest": "Nb", "share": 0.5, "nitrogen": 0}, "what": "one periodic stack of amorphous LaNbO₄ and 4H-SiC(0001), with two interfaces", "formula": "La15Nb15C120H24O72Si120", "method": "Quenched from the melt with the learned potential PET-MAD, and partly relaxed in r²SCAN with the channel's inner planes held. The barriers use this stack's line-up, HSE06 edges for the channel, and dielectric-dependent PBE0 edges for the vibrating glass. The channel is two mirrored halves, whose backs are capped with hydrogen and face each other across a gap.", "check_against_measurements": {"summary": "Barriers for holes were compared with 18 photoemission values from three groups, mostly of simple oxides on GaN. A change of insulator within one group's values was 0.63 eV off, against 1.03 eV for predicting no change, but among the metal oxides alone it was hardly better than predicting no change. Barriers for electrons failed the same check (1.6 eV off, no better than no change), and oxynitrides, the interface's own dipole and the other properties are unchecked.", "properties": {"barrier for holes": {"bar": "missed, with an error in a change of 0.63 eV, where 0.5 was allowed and predicting no change gives 1.03", "least_change_taken_as_resolved": "0.65 eV"}}, "failed": {"barrier for electrons": "an error in a change of 1.63 eV, against a bar of 0.50 and 1.60 for predicting no change"}}, "known_limit": "Against 12 measured cases on GaN and SiC, ten of this method's conduction edges were within about 0.8 eV, as often high as low. MgO's was about 3 eV too low, and that of an oxide of Al and Ti 1.5 eV too high. So a change in the barrier for electrons between insulators was no better than predicting none.", "caveats": ["By our own rule, a cell is partly crystallised if its cations' strongest Bragg peak is over half a perfect crystal's. Glassy ones have 0.15 to 0.4 of it, and some lie between.", "The hybrid's gaps of these glasses can miss those of real films by about 2 eV either way. Silica's is 9.9 eV against a measured 8.9 (Afanas'ev and Stesmans, 2000), and MgO's barriers on GaN are 2.3 eV for holes and 0.1 for electrons, against a measured 1.2 and 2.8 (Supardan and colleagues, 2019)."], "quench_ps": 13.8, "partly_crystallised": false, "strongest_bragg_peak_of_the_cations": 0.271, "barriers_ev": {"electrons": -0.516, "holes": 2.741}, "r2scan_gap_at_one_k_point_ev": 1.67, "largest_force_left_ev_angstrom": 0.106, "structure_from_learned_potential": {"lattice_angstrom": [[9.228, 5.328, 0.0], [-9.228, 5.328, 0.0], [0.0, 0.0, 45.495]], "sites_fractional": [["Si", 0.0012, 0.4998, 0.603], ["Si", 0.1682, 0.8334, 0.6019], ["Si", 0.997, 0.0071, 0.6007], ["Si", 0.1674, 0.3362, 0.6009], ["Si", 0.3345, 0.6677, 0.6024], ["Si", 0.3262, 0.1622, 0.6023], ["Si", 0.5021, 0.503, 0.6023], ["Si", 0.6682, 0.8386, 0.6016], ["Si", 0.4958, 0.9993, 0.6027], ["Si", 0.6661, 0.3356, 0.6048], ["Si", 0.8359, 0.6697, 0.6029], ["Si", 0.8331, 0.1683, 0.6028], ["C", 0.1665, 0.6659, 0.5888], ["C", 0.3317, 0.9995, 0.5881], ["C", 0.1665, 0.1702, 0.5876], ["C", 0.3353, 0.503, 0.5884], ["C", 0.4981, 0.8344, 0.5887], ["C", 0.4985, 0.3322, 0.5899], ["C", 0.6696, 0.6696, 0.5888], ["C", 0.831, 0.0034, 0.5871], ["C", 0.6639, 0.168, 0.59], ["C", 0.8338, 0.5007, 0.5901], ["C", 0.0014, 0.8367, 0.5892], ["C", 0.9997, 0.335, 0.5885], ["Si", 0.1666, 0.6662, 0.5471], ["Si", 0.3332, 0.9999, 0.5469], ["Si", 0.1668, 0.1675, 0.5466], ["Si", 0.3339, 0.5007, 0.5469], ["Si", 0.4994, 0.8336, 0.5471], ["Si", 0.4999, 0.3329, 0.5477], ["Si", 0.6675, 0.6672, 0.5472], ["Si", 0.8327, 0.0008, 0.5465], ["Si", 0.6658, 0.1669, 0.5478], ["Si", 0.8331, 0.4997, 0.5476], ["Si", 0.0, 0.8336, 0.5473], ["Si", 0.9997, 0.3335, 0.547], ["C", 0.1667, 0.5, 0.5333], ["C", 0.3333, 0.8333, 0.5333], ["C", 0.1667, 1.0, 0.5333], ["C", 0.3333, 0.3333, 0.5333], ["C", 0.5, 0.6667, 0.5333], ["C", 0.5, 0.1667, 0.5333], ["C", 0.6667, 0.5, 0.5333], ["C", 0.8333, 0.8333, 0.5333], ["C", 0.6667, 1.0, 0.5333], ["C", 0.8333, 0.3333, 0.5333], ["C", 0.0, 0.6667, 0.5333], ["C", 0.0, 0.1667, 0.5333], ["Si", 0.1667, 0.5, 0.4917], ["Si", 0.3333, 0.8333, 0.4917], ["Si", 0.1667, 1.0, 0.4917], ["Si", 0.3333, 0.3333, 0.4917], ["Si", 0.5, 0.6667, 0.4917], ["Si", 0.5, 0.1667, 0.4917], ["Si", 0.6667, 0.5, 0.4917], ["Si", 0.8333, 0.8333, 0.4917], ["Si", 0.6667, 1.0, 0.4917], ["Si", 0.8333, 0.3333, 0.4917], ["Si", 0.0, 0.6667, 0.4917], ["Si", 0.0, 0.1667, 0.4917], ["C", 0.1667, 0.6667, 0.4778], ["C", 0.3333, 0.0, 0.4778], ["C", 0.1667, 0.1667, 0.4778], ["C", 0.3333, 0.5, 0.4778], ["C", 0.5, 0.8333, 0.4778], ["C", 0.5, 0.3333, 0.4778], ["C", 0.6667, 0.6667, 0.4778], ["C", 0.8333, 0.0, 0.4778], ["C", 0.6667, 0.1667, 0.4778], ["C", 0.8333, 0.5, 0.4778], ["C", 0.0, 0.8333, 0.4778], ["C", 0.0, 0.3333, 0.4778], ["Si", 0.1667, 0.6667, 0.4363], ["Si", 0.3333, 0.0, 0.4363], ["Si", 0.1667, 0.1667, 0.4363], ["Si", 0.3333, 0.5, 0.4363], ["Si", 0.5, 0.8333, 0.4363], ["Si", 0.5, 0.3333, 0.4363], ["Si", 0.6667, 0.6667, 0.4363], ["Si", 0.8333, 0.0, 0.4363], ["Si", 0.6667, 0.1667, 0.4363], ["Si", 0.8333, 0.5, 0.4363], ["Si", 0.0, 0.8333, 0.4363], ["Si", 0.0, 0.3333, 0.4363], ["C", 1.0, 0.5, 0.4226], ["C", 0.1667, 0.8333, 0.4226], ["C", 0.0, 0.0, 0.4226], ["C", 0.1667, 0.3333, 0.4226], ["C", 0.3333, 0.6667, 0.4226], ["C", 0.3333, 0.1667, 0.4226], ["C", 0.5, 0.5, 0.4226], ["C", 0.6667, 0.8333, 0.4226], ["C", 0.5, 1.0, 0.4226], ["C", 0.6667, 0.3333, 0.4226], ["C", 0.8333, 0.6667, 0.4226], ["C", 0.8333, 0.1667, 0.4226], ["Si", 1.0, 0.5, 0.381], ["Si", 0.1667, 0.8333, 0.381], ["Si", 0.0, 0.0, 0.381], ["Si", 0.1667, 0.3333, 0.381], ["Si", 0.3333, 0.6667, 0.381], ["Si", 0.3333, 0.1667, 0.381], ["Si", 0.5, 0.5, 0.381], ["Si", 0.6667, 0.8333, 0.381], ["Si", 0.5, 1.0, 0.381], ["Si", 0.6667, 0.3333, 0.381], ["Si", 0.8333, 0.6667, 0.381], ["Si", 0.8333, 0.1667, 0.381], ["C", 0.1667, 0.6667, 0.3671], ["C", 0.3333, 0.0, 0.3671], ["C", 0.1667, 0.1667, 0.3671], ["C", 0.3333, 0.5, 0.3671], ["C", 0.5, 0.8333, 0.3671], ["C", 0.5, 0.3333, 0.3671], ["C", 0.6667, 0.6667, 0.3671], ["C", 0.8333, 0.0, 0.3671], ["C", 0.6667, 0.1667, 0.3671], ["C", 0.8333, 0.5, 0.3671], ["C", 0.0, 0.8333, 0.3671], ["C", 0.0, 0.3333, 0.3671], ["H", 0.1667, 0.6667, 0.3436], ["H", 0.3333, 0.0, 0.3436], ["H", 0.1667, 0.1667, 0.3436], ["H", 0.3333, 0.5, 0.3436], ["H", 0.5, 0.8333, 0.3436], ["H", 0.5, 0.3333, 0.3436], ["H", 0.6667, 0.6667, 0.3436], ["H", 0.8333, 0.0, 0.3436], ["H", 0.6667, 0.1667, 0.3436], ["H", 0.8333, 0.5, 0.3436], ["H", 0.0, 0.8333, 0.3436], ["H", 0.0, 0.3333, 0.3436], ["Si", 0.9988, 0.5081, 0.9999], ["Si", 0.1613, 0.8347, 0.0], ["Si", 0.0016, 0.006, 0.9992], ["Si", 0.1663, 0.3384, 0.9986], ["Si", 0.3338, 0.6689, 0.9997], ["Si", 0.3323, 0.1689, 0.999], ["Si", 0.4984, 0.5012, 0.0002], ["Si", 0.6637, 0.8325, 0.0007], ["Si", 0.4992, 0.0001, 0.9991], ["Si", 0.6676, 0.3329, 0.9998], ["Si", 0.8282, 0.6673, 0.002], ["Si", 0.8314, 0.1657, 0.9982], ["C", 0.1677, 0.6707, 0.0134], ["C", 0.3309, 0.0013, 0.0129], ["C", 0.1671, 0.1716, 0.0131], ["C", 0.3319, 0.5017, 0.0135], ["C", 0.4977, 0.8339, 0.014], ["C", 0.4996, 0.3341, 0.013], ["C", 0.6625, 0.6658, 0.0148], ["C", 0.8335, 0.0013, 0.0133], ["C", 0.6663, 0.1661, 0.0134], ["C", 0.8315, 0.5014, 0.0145], ["C", 0.9972, 0.8366, 0.0138], ["C", 0.9986, 0.3371, 0.0121], ["Si", 0.1672, 0.6675, 0.0552], ["Si", 0.333, 0.0003, 0.0548], ["Si", 0.1667, 0.1677, 0.0549], ["Si", 0.333, 0.5002, 0.0552], ["Si", 0.4994, 0.8334, 0.0553], ["Si", 0.4998, 0.3332, 0.055], ["Si", 0.6656, 0.6663, 0.0558], ["Si", 0.8336, 0.0005, 0.055], ["Si", 0.6668, 0.1663, 0.0549], ["Si", 0.833, 0.4998, 0.0556], ["Si", 0.9997, 0.8344, 0.0554], ["Si", 0.9996, 0.3338, 0.0545], ["C", 0.1667, 0.5, 0.0691], ["C", 0.3333, 0.8333, 0.0691], ["C", 0.1667, 1.0, 0.0691], ["C", 0.3333, 0.3333, 0.0691], ["C", 0.5, 0.6667, 0.0691], ["C", 0.5, 0.1667, 0.0691], ["C", 0.6667, 0.5, 0.0691], ["C", 0.8333, 0.8333, 0.0691], ["C", 0.6667, 1.0, 0.0691], ["C", 0.8333, 0.3333, 0.0691], ["C", 0.0, 0.6667, 0.0691], ["C", 0.0, 0.1667, 0.0691], ["Si", 0.1667, 0.5, 0.1107], ["Si", 0.3333, 0.8333, 0.1107], ["Si", 0.1667, 1.0, 0.1107], ["Si", 0.3333, 0.3333, 0.1107], ["Si", 0.5, 0.6667, 0.1107], ["Si", 0.5, 0.1667, 0.1107], ["Si", 0.6667, 0.5, 0.1107], ["Si", 0.8333, 0.8333, 0.1107], ["Si", 0.6667, 1.0, 0.1107], ["Si", 0.8333, 0.3333, 0.1107], ["Si", 0.0, 0.6667, 0.1107], ["Si", 0.0, 0.1667, 0.1107], ["C", 0.1667, 0.6667, 0.1246], ["C", 0.3333, 0.0, 0.1246], ["C", 0.1667, 0.1667, 0.1246], ["C", 0.3333, 0.5, 0.1246], ["C", 0.5, 0.8333, 0.1246], ["C", 0.5, 0.3333, 0.1246], ["C", 0.6667, 0.6667, 0.1246], ["C", 0.8333, 0.0, 0.1246], ["C", 0.6667, 0.1667, 0.1246], ["C", 0.8333, 0.5, 0.1246], ["C", 0.0, 0.8333, 0.1246], ["C", 0.0, 0.3333, 0.1246], ["Si", 0.1667, 0.6667, 0.166], ["Si", 0.3333, 0.0, 0.166], ["Si", 0.1667, 0.1667, 0.166], ["Si", 0.3333, 0.5, 0.166], ["Si", 0.5, 0.8333, 0.166], ["Si", 0.5, 0.3333, 0.166], ["Si", 0.6667, 0.6667, 0.166], ["Si", 0.8333, 0.0, 0.166], ["Si", 0.6667, 0.1667, 0.166], ["Si", 0.8333, 0.5, 0.166], ["Si", 0.0, 0.8333, 0.166], ["Si", 0.0, 0.3333, 0.166], ["C", 1.0, 0.5, 0.1797], ["C", 0.1667, 0.8333, 0.1797], ["C", 0.0, 0.0, 0.1797], ["C", 0.1667, 0.3333, 0.1797], ["C", 0.3333, 0.6667, 0.1797], ["C", 0.3333, 0.1667, 0.1797], ["C", 0.5, 0.5, 0.1797], ["C", 0.6667, 0.8333, 0.1797], ["C", 0.5, 1.0, 0.1797], ["C", 0.6667, 0.3333, 0.1797], ["C", 0.8333, 0.6667, 0.1797], ["C", 0.8333, 0.1667, 0.1797], ["Si", 1.0, 0.5, 0.2214], ["Si", 0.1667, 0.8333, 0.2214], ["Si", 0.0, 0.0, 0.2214], ["Si", 0.1667, 0.3333, 0.2214], ["Si", 0.3333, 0.6667, 0.2214], ["Si", 0.3333, 0.1667, 0.2214], ["Si", 0.5, 0.5, 0.2214], ["Si", 0.6667, 0.8333, 0.2214], ["Si", 0.5, 1.0, 0.2214], ["Si", 0.6667, 0.3333, 0.2214], ["Si", 0.8333, 0.6667, 0.2214], ["Si", 0.8333, 0.1667, 0.2214], ["C", 0.1667, 0.6667, 0.2352], ["C", 0.3333, 0.0, 0.2352], ["C", 0.1667, 0.1667, 0.2352], ["C", 0.3333, 0.5, 0.2352], ["C", 0.5, 0.8333, 0.2352], ["C", 0.5, 0.3333, 0.2352], ["C", 0.6667, 0.6667, 0.2352], ["C", 0.8333, 0.0, 0.2352], ["C", 0.6667, 0.1667, 0.2352], ["C", 0.8333, 0.5, 0.2352], ["C", 0.0, 0.8333, 0.2352], ["C", 0.0, 0.3333, 0.2352], ["H", 0.1667, 0.6667, 0.2588], ["H", 0.3333, 0.0, 0.2588], ["H", 0.1667, 0.1667, 0.2588], ["H", 0.3333, 0.5, 0.2588], ["H", 0.5, 0.8333, 0.2588], ["H", 0.5, 0.3333, 0.2588], ["H", 0.6667, 0.6667, 0.2588], ["H", 0.8333, 0.0, 0.2588], ["H", 0.6667, 0.1667, 0.2588], ["H", 0.8333, 0.5, 0.2588], ["H", 0.0, 0.8333, 0.2588], ["H", 0.0, 0.3333, 0.2588], ["O", 0.9856, 0.3767, 0.8749], ["O", 0.4929, 0.5028, 0.9636], ["O", 0.7513, 0.1451, 0.8976], ["O", 0.5239, 0.1982, 0.7062], ["Nb", 0.16, 0.4844, 0.6649], ["O", 0.1905, 0.0428, 0.9113], ["O", 0.6583, 0.8231, 0.9656], ["La", 0.5712, 0.6991, 0.6737], ["O", 0.6547, 0.2739, 0.7618], ["O", 0.2059, 0.6593, 0.6872], ["Nb", 0.338, 0.8881, 0.8386], ["O", 0.6662, 0.8462, 0.6368], ["O", 0.9408, 0.571, 0.8204], ["O", 0.17, 0.3563, 0.6371], ["O", 0.8466, 0.5111, 0.9143], ["O", 0.381, 0.9876, 0.7521], ["O", 0.2265, 0.5165, 0.9051], ["La", 0.7279, 0.3288, 0.812], ["O", 0.0185, 0.1762, 0.9105], ["O", 0.8206, 0.9623, 0.8729], ["O", 0.4939, 0.1524, 0.9023], ["Nb", 0.096, 0.5637, 0.8022], ["O", 0.825, 0.6665, 0.9661], ["O", 0.3713, 0.2322, 0.778], ["O", 0.9987, 0.5327, 0.9642], ["O", 0.1285, 0.3218, 0.754], ["O", 0.6718, 0.3471, 0.6417], ["O", 0.3071, 0.7858, 0.8025], ["O", 0.6732, 0.3333, 0.9642], ["O", 0.0902, 0.3768, 0.7007], ["La", 0.6861, 0.1323, 0.6748], ["O", 0.905, 0.7627, 0.771], ["O", 0.2562, 0.934, 0.6933], ["O", 0.1874, 0.6476, 0.85], ["O", 0.3294, 0.6655, 0.6396], ["La", 0.1758, 0.2438, 0.799], ["O", 0.7736, 0.1583, 0.8401], ["O", 0.8078, 0.8867, 0.6923], ["O", 0.304, 0.1426, 0.6378], ["Nb", 0.8223, 0.5352, 0.6735], ["Nb", 0.6067, 0.1441, 0.8726], ["O", 0.8314, 0.3836, 0.6922], ["Nb", 0.2755, 0.4158, 0.7253], ["O", 0.1067, 0.2534, 0.8499], ["O", 0.6741, 0.3343, 0.8619], ["O", 0.8497, 0.6706, 0.6396], ["O", 0.4921, 0.9919, 0.9638], ["O", 0.8028, 0.7449, 0.8326], ["La", 0.4803, 0.8153, 0.7649], ["O", 0.1735, 0.3474, 0.9619], ["O", 0.7221, 0.8589, 0.754], ["O", 0.9503, 0.0261, 0.7971], ["La", 0.8005, 0.945, 0.9298], ["O", 0.8946, 0.78, 0.9113], ["O", 0.3417, 0.3539, 0.9181], ["O", 0.9425, 0.3718, 0.7905], ["O", 0.6614, 0.5277, 0.6888], ["Nb", 0.9645, 0.6883, 0.9362], ["O", 0.1189, 0.7296, 0.9086], ["Nb", 0.1984, 0.4783, 0.8626], ["O", 0.8358, 0.1601, 0.9624], ["O", 0.613, 0.8013, 0.8053], ["La", 0.3317, 0.9324, 0.9282], ["O", 0.3583, 0.2989, 0.7234], ["O", 0.3252, 0.169, 0.9625], ["O", 0.337, 0.6585, 0.9628], ["La", 0.9705, 0.6894, 0.8666], ["La", 0.1136, 0.8246, 0.7403], ["O", 0.178, 0.8293, 0.6382], ["Nb", 0.1781, 0.1729, 0.9333], ["O", 0.1391, 0.8264, 0.9638], ["La", 0.441, 0.3103, 0.6713], ["Nb", 0.3762, 0.5473, 0.9343], ["Nb", 0.9134, 0.1636, 0.8668], ["La", 0.9264, 0.3713, 0.7386], ["O", 0.0146, 0.5018, 0.6403], ["O", 0.531, 0.669, 0.9116], ["O", 0.3972, 0.5932, 0.7424], ["Nb", 0.4654, 0.1889, 0.7465], ["O", 0.1109, 0.6166, 0.7617], ["O", 0.2006, 0.4722, 0.8139], ["O", 0.4782, 0.9886, 0.6394], ["O", 0.8343, 0.1769, 0.6381], ["O", 0.9583, 0.6869, 0.6972], ["La", 0.0445, 0.9169, 0.6685], ["Nb", 0.8641, 0.9797, 0.727], ["O", 0.9918, 0.0232, 0.6356], ["O", 0.8227, 0.1289, 0.7221], ["Nb", 0.3285, 0.8449, 0.6695], ["O", 0.5066, 0.5092, 0.6379], ["O", 0.017, 0.0251, 0.9625], ["Nb", 0.8145, 0.8323, 0.7958], ["O", 0.1813, 0.9023, 0.8472], ["O", 0.4669, 0.9006, 0.8705], ["O", 0.4952, 0.8775, 0.6909], ["La", 0.5987, 0.752, 0.8573], ["O", 0.0508, 0.0055, 0.7259], ["La", 0.5881, 0.391, 0.9267], ["O", 0.389, 0.5263, 0.8574], ["O", 0.4884, 0.0827, 0.8316], ["O", 0.3393, 0.4826, 0.6844], ["La", 0.9566, 0.358, 0.9296]]}, "structure_after_r2scan": {"lattice_angstrom": [[9.228, 5.328, 0.0], [-9.228, 5.328, 0.0], [0.0, 0.0, 45.495]], "sites_fractional": [["Si", 0.0022, 0.4983, 0.6029], ["Si", 0.1694, 0.8317, 0.6018], ["Si", 0.9975, 0.0049, 0.6011], ["Si", 0.1678, 0.334, 0.6008], ["Si", 0.3349, 0.6654, 0.6022], ["Si", 0.3265, 0.1607, 0.6024], ["Si", 0.5022, 0.5001, 0.6022], ["Si", 0.6686, 0.8374, 0.6018], ["Si", 0.4966, 0.9979, 0.6027], ["Si", 0.6671, 0.3337, 0.6047], ["Si", 0.8364, 0.6677, 0.6031], ["Si", 0.8347, 0.1669, 0.6025], ["C", 0.1671, 0.6643, 0.5888], ["C", 0.3326, 0.9984, 0.5881], ["C", 0.1665, 0.1682, 0.5877], ["C", 0.3358, 0.5009, 0.5883], ["C", 0.4986, 0.8329, 0.5887], ["C", 0.4992, 0.3304, 0.5898], ["C", 0.6698, 0.6682, 0.5891], ["C", 0.8319, 0.0016, 0.5872], ["C", 0.6651, 0.1665, 0.59], ["C", 0.8347, 0.4993, 0.5901], ["C", 0.002, 0.8349, 0.5895], ["C", 0.0006, 0.3338, 0.5883], ["Si", 0.1667, 0.6659, 0.5471], ["Si", 0.3333, 0.9997, 0.5469], ["Si", 0.1667, 0.1672, 0.5467], ["Si", 0.3339, 0.5004, 0.5469], ["Si", 0.4995, 0.8332, 0.5471], ["Si", 0.4999, 0.3323, 0.5477], ["Si", 0.6676, 0.6671, 0.5474], ["Si", 0.8328, 0.0004, 0.5466], ["Si", 0.6658, 0.1665, 0.5477], ["Si", 0.8334, 0.4994, 0.5477], ["Si", 0.0002, 0.8335, 0.5474], ["Si", 0.9999, 0.3334, 0.547], ["C", 0.1667, 0.5, 0.5333], ["C", 0.3333, 0.8333, 0.5333], ["C", 0.1667, 1.0, 0.5333], ["C", 0.3333, 0.3333, 0.5333], ["C", 0.5, 0.6667, 0.5333], ["C", 0.5, 0.1667, 0.5333], ["C", 0.6667, 0.5, 0.5333], ["C", 0.8333, 0.8333, 0.5333], ["C", 0.6667, 1.0, 0.5333], ["C", 0.8333, 0.3333, 0.5333], ["C", 0.0, 0.6667, 0.5333], ["C", 0.0, 0.1667, 0.5333], ["Si", 0.1667, 0.5, 0.4917], ["Si", 0.3333, 0.8333, 0.4917], ["Si", 0.1667, 1.0, 0.4917], ["Si", 0.3333, 0.3333, 0.4917], ["Si", 0.5, 0.6667, 0.4917], ["Si", 0.5, 0.1667, 0.4917], ["Si", 0.6667, 0.5, 0.4917], ["Si", 0.8333, 0.8333, 0.4917], ["Si", 0.6667, 1.0, 0.4917], ["Si", 0.8333, 0.3333, 0.4917], ["Si", 0.0, 0.6667, 0.4917], ["Si", 0.0, 0.1667, 0.4917], ["C", 0.1667, 0.6667, 0.4778], ["C", 0.3333, 0.0, 0.4778], ["C", 0.1667, 0.1667, 0.4778], ["C", 0.3333, 0.5, 0.4778], ["C", 0.5, 0.8333, 0.4778], ["C", 0.5, 0.3333, 0.4778], ["C", 0.6667, 0.6667, 0.4778], ["C", 0.8333, 0.0, 0.4778], ["C", 0.6667, 0.1667, 0.4778], ["C", 0.8333, 0.5, 0.4778], ["C", 0.0, 0.8333, 0.4778], ["C", 0.0, 0.3333, 0.4778], ["Si", 0.1667, 0.6667, 0.4363], ["Si", 0.3333, 0.0, 0.4363], ["Si", 0.1667, 0.1667, 0.4363], ["Si", 0.3333, 0.5, 0.4363], ["Si", 0.5, 0.8333, 0.4363], ["Si", 0.5, 0.3333, 0.4363], ["Si", 0.6667, 0.6667, 0.4363], ["Si", 0.8333, 0.0, 0.4363], ["Si", 0.6667, 0.1667, 0.4363], ["Si", 0.8333, 0.5, 0.4363], ["Si", 0.0, 0.8333, 0.4363], ["Si", 0.0, 0.3333, 0.4363], ["C", 1.0, 0.5, 0.4226], ["C", 0.1667, 0.8333, 0.4226], ["C", 0.0, 0.0, 0.4226], ["C", 0.1667, 0.3333, 0.4226], ["C", 0.3333, 0.6667, 0.4226], ["C", 0.3333, 0.1667, 0.4226], ["C", 0.5, 0.5, 0.4226], ["C", 0.6667, 0.8333, 0.4226], ["C", 0.5, 1.0, 0.4226], ["C", 0.6667, 0.3333, 0.4226], ["C", 0.8333, 0.6667, 0.4226], ["C", 0.8333, 0.1667, 0.4226], ["Si", 1.0, 0.5, 0.381], ["Si", 0.1667, 0.8333, 0.381], ["Si", 0.0, 0.0, 0.381], ["Si", 0.1667, 0.3333, 0.381], ["Si", 0.3333, 0.6667, 0.381], ["Si", 0.3333, 0.1667, 0.381], ["Si", 0.5, 0.5, 0.381], ["Si", 0.6667, 0.8333, 0.381], ["Si", 0.5, 1.0, 0.381], ["Si", 0.6667, 0.3333, 0.381], ["Si", 0.8333, 0.6667, 0.381], ["Si", 0.8333, 0.1667, 0.381], ["C", 0.1667, 0.6667, 0.3671], ["C", 0.3333, 0.0, 0.3671], ["C", 0.1667, 0.1667, 0.3671], ["C", 0.3333, 0.5, 0.3671], ["C", 0.5, 0.8333, 0.3671], ["C", 0.5, 0.3333, 0.3671], ["C", 0.6667, 0.6667, 0.3671], ["C", 0.8333, 0.0, 0.3671], ["C", 0.6667, 0.1667, 0.3671], ["C", 0.8333, 0.5, 0.3671], ["C", 0.0, 0.8333, 0.3671], ["C", 0.0, 0.3333, 0.3671], ["H", 0.1667, 0.6667, 0.3436], ["H", 0.3333, 0.0, 0.3436], ["H", 0.1667, 0.1667, 0.3436], ["H", 0.3333, 0.5, 0.3436], ["H", 0.5, 0.8333, 0.3436], ["H", 0.5, 0.3333, 0.3436], ["H", 0.6667, 0.6667, 0.3436], ["H", 0.8333, 0.0, 0.3436], ["H", 0.6667, 0.1667, 0.3436], ["H", 0.8333, 0.5, 0.3436], ["H", 0.0, 0.8333, 0.3436], ["H", 0.0, 0.3333, 0.3436], ["Si", 0.9985, 0.5034, 0.0003], ["Si", 0.1623, 0.831, 0.9998], ["Si", 0.0032, 0.003, 0.9998], ["Si", 0.1673, 0.3352, 0.9986], ["Si", 0.3349, 0.6658, 0.9996], ["Si", 0.3339, 0.167, 0.0001], ["Si", 0.5003, 0.4985, 0.0005], ["Si", 0.6636, 0.8309, 0.0007], ["Si", 0.4988, 0.9979, 0.9996], ["Si", 0.6683, 0.3308, 0.0007], ["Si", 0.8303, 0.6669, 0.0019], ["Si", 0.8316, 0.162, 0.9984], ["C", 0.1683, 0.6672, 0.0132], ["C", 0.3307, 0.9986, 0.0131], ["C", 0.1679, 0.1694, 0.0134], ["C", 0.3332, 0.4993, 0.0134], ["C", 0.4979, 0.8319, 0.014], ["C", 0.5008, 0.3323, 0.0137], ["C", 0.664, 0.6647, 0.0145], ["C", 0.8342, 0.9985, 0.0134], ["C", 0.6668, 0.1637, 0.0136], ["C", 0.8326, 0.5005, 0.0145], ["C", 0.9993, 0.8346, 0.0139], ["C", 0.9991, 0.3339, 0.0121], ["Si", 0.1674, 0.667, 0.0551], ["Si", 0.3326, 0.9995, 0.0549], ["Si", 0.1667, 0.1673, 0.0551], ["Si", 0.3331, 0.4998, 0.0551], ["Si", 0.4993, 0.8329, 0.0553], ["Si", 0.5, 0.333, 0.0553], ["Si", 0.6659, 0.666, 0.0557], ["Si", 0.8336, 0.9998, 0.055], ["Si", 0.6668, 0.1658, 0.055], ["Si", 0.8331, 0.4998, 0.0556], ["Si", 0.0, 0.834, 0.0554], ["Si", 0.9997, 0.3332, 0.0546], ["C", 0.1667, 0.5, 0.0691], ["C", 0.3333, 0.8333, 0.0691], ["C", 0.1667, 1.0, 0.0691], ["C", 0.3333, 0.3333, 0.0691], ["C", 0.5, 0.6667, 0.0691], ["C", 0.5, 0.1667, 0.0691], ["C", 0.6667, 0.5, 0.0691], ["C", 0.8333, 0.8333, 0.0691], ["C", 0.6667, 1.0, 0.0691], ["C", 0.8333, 0.3333, 0.0691], ["C", 0.0, 0.6667, 0.0691], ["C", 0.0, 0.1667, 0.0691], ["Si", 0.1667, 0.5, 0.1107], ["Si", 0.3333, 0.8333, 0.1107], ["Si", 0.1667, 1.0, 0.1107], ["Si", 0.3333, 0.3333, 0.1107], ["Si", 0.5, 0.6667, 0.1107], ["Si", 0.5, 0.1667, 0.1107], ["Si", 0.6667, 0.5, 0.1107], ["Si", 0.8333, 0.8333, 0.1107], ["Si", 0.6667, 1.0, 0.1107], ["Si", 0.8333, 0.3333, 0.1107], ["Si", 0.0, 0.6667, 0.1107], ["Si", 0.0, 0.1667, 0.1107], ["C", 0.1667, 0.6667, 0.1246], ["C", 0.3333, 0.0, 0.1246], ["C", 0.1667, 0.1667, 0.1246], ["C", 0.3333, 0.5, 0.1246], ["C", 0.5, 0.8333, 0.1246], ["C", 0.5, 0.3333, 0.1246], ["C", 0.6667, 0.6667, 0.1246], ["C", 0.8333, 0.0, 0.1246], ["C", 0.6667, 0.1667, 0.1246], ["C", 0.8333, 0.5, 0.1246], ["C", 0.0, 0.8333, 0.1246], ["C", 0.0, 0.3333, 0.1246], ["Si", 0.1667, 0.6667, 0.166], ["Si", 0.3333, 0.0, 0.166], ["Si", 0.1667, 0.1667, 0.166], ["Si", 0.3333, 0.5, 0.166], ["Si", 0.5, 0.8333, 0.166], ["Si", 0.5, 0.3333, 0.166], ["Si", 0.6667, 0.6667, 0.166], ["Si", 0.8333, 0.0, 0.166], ["Si", 0.6667, 0.1667, 0.166], ["Si", 0.8333, 0.5, 0.166], ["Si", 0.0, 0.8333, 0.166], ["Si", 0.0, 0.3333, 0.166], ["C", 1.0, 0.5, 0.1797], ["C", 0.1667, 0.8333, 0.1797], ["C", 0.0, 0.0, 0.1797], ["C", 0.1667, 0.3333, 0.1797], ["C", 0.3333, 0.6667, 0.1797], ["C", 0.3333, 0.1667, 0.1797], ["C", 0.5, 0.5, 0.1797], ["C", 0.6667, 0.8333, 0.1797], ["C", 0.5, 1.0, 0.1797], ["C", 0.6667, 0.3333, 0.1797], ["C", 0.8333, 0.6667, 0.1797], ["C", 0.8333, 0.1667, 0.1797], ["Si", 1.0, 0.5, 0.2214], ["Si", 0.1667, 0.8333, 0.2214], ["Si", 0.0, 0.0, 0.2214], ["Si", 0.1667, 0.3333, 0.2214], ["Si", 0.3333, 0.6667, 0.2214], ["Si", 0.3333, 0.1667, 0.2214], ["Si", 0.5, 0.5, 0.2214], ["Si", 0.6667, 0.8333, 0.2214], ["Si", 0.5, 1.0, 0.2214], ["Si", 0.6667, 0.3333, 0.2214], ["Si", 0.8333, 0.6667, 0.2214], ["Si", 0.8333, 0.1667, 0.2214], ["C", 0.1667, 0.6667, 0.2352], ["C", 0.3333, 0.0, 0.2352], ["C", 0.1667, 0.1667, 0.2352], ["C", 0.3333, 0.5, 0.2352], ["C", 0.5, 0.8333, 0.2352], ["C", 0.5, 0.3333, 0.2352], ["C", 0.6667, 0.6667, 0.2352], ["C", 0.8333, 0.0, 0.2352], ["C", 0.6667, 0.1667, 0.2352], ["C", 0.8333, 0.5, 0.2352], ["C", 0.0, 0.8333, 0.2352], ["C", 0.0, 0.3333, 0.2352], ["H", 0.1667, 0.6667, 0.2588], ["H", 0.3333, 0.0, 0.2588], ["H", 0.1667, 0.1667, 0.2588], ["H", 0.3333, 0.5, 0.2588], ["H", 0.5, 0.8333, 0.2588], ["H", 0.5, 0.3333, 0.2588], ["H", 0.6667, 0.6667, 0.2588], ["H", 0.8333, 0.0, 0.2588], ["H", 0.6667, 0.1667, 0.2588], ["H", 0.8333, 0.5, 0.2588], ["H", 0.0, 0.8333, 0.2588], ["H", 0.0, 0.3333, 0.2588], ["O", 0.9925, 0.3553, 0.8752], ["O", 0.4954, 0.495, 0.9638], ["O", 0.7597, 0.1217, 0.8984], ["O", 0.5307, 0.1855, 0.7062], ["Nb", 0.1603, 0.478, 0.6649], ["O", 0.2029, 0.0294, 0.9132], ["O", 0.6547, 0.8211, 0.9656], ["La", 0.5734, 0.6892, 0.6724], ["O", 0.6564, 0.2515, 0.7626], ["O", 0.2087, 0.6522, 0.6878], ["Nb", 0.3415, 0.8633, 0.8388], ["O", 0.6666, 0.8471, 0.6371], ["O", 0.9441, 0.5447, 0.8217], ["O", 0.1705, 0.3515, 0.6371], ["O", 0.8425, 0.4892, 0.9149], ["O", 0.3867, 0.9671, 0.7513], ["O", 0.2303, 0.504, 0.9056], ["La", 0.7342, 0.2988, 0.8133], ["O", 0.024, 0.1572, 0.9104], ["O", 0.8293, 0.9398, 0.8736], ["O", 0.4999, 0.1223, 0.9032], ["Nb", 0.0981, 0.5435, 0.8021], ["O", 0.8315, 0.6725, 0.9658], ["O", 0.367, 0.2043, 0.7769], ["O", 0.9949, 0.5209, 0.9642], ["O", 0.1276, 0.2992, 0.7527], ["O", 0.6737, 0.3431, 0.6416], ["O", 0.3034, 0.7625, 0.8019], ["O", 0.6741, 0.3301, 0.9652], ["O", 0.0938, 0.3679, 0.7002], ["La", 0.6904, 0.12, 0.6742], ["O", 0.9156, 0.7531, 0.7722], ["O", 0.261, 0.9278, 0.6928], ["O", 0.1972, 0.6308, 0.8506], ["O", 0.3299, 0.661, 0.6396], ["La", 0.1778, 0.2248, 0.7983], ["O", 0.7809, 0.1336, 0.8417], ["O", 0.8069, 0.863, 0.6932], ["O", 0.305, 0.1411, 0.6379], ["Nb", 0.8262, 0.5265, 0.6731], ["Nb", 0.6124, 0.1151, 0.8732], ["O", 0.8356, 0.3747, 0.692], ["Nb", 0.279, 0.4023, 0.7249], ["O", 0.1159, 0.2365, 0.8504], ["O", 0.6722, 0.3042, 0.8624], ["O", 0.8505, 0.6665, 0.6399], ["O", 0.4888, 0.9889, 0.9643], ["O", 0.8034, 0.7191, 0.8333], ["La", 0.4863, 0.7974, 0.7665], ["O", 0.1758, 0.3415, 0.9618], ["O", 0.7334, 0.8521, 0.7561], ["O", 0.9541, 0.0068, 0.8021], ["La", 0.8081, 0.9203, 0.9306], ["O", 0.8939, 0.7568, 0.9102], ["O", 0.3436, 0.3419, 0.9184], ["O", 0.9483, 0.3488, 0.7903], ["O", 0.666, 0.5183, 0.6889], ["Nb", 0.9624, 0.6657, 0.9369], ["O", 0.1155, 0.7067, 0.909], ["Nb", 0.2029, 0.4595, 0.8632], ["O", 0.8381, 0.153, 0.9627], ["O", 0.6166, 0.7815, 0.8068], ["La", 0.3352, 0.8994, 0.9279], ["O", 0.3636, 0.2871, 0.7233], ["O", 0.3305, 0.1703, 0.9637], ["O", 0.3391, 0.6535, 0.9623], ["La", 0.9741, 0.6772, 0.8673], ["La", 0.1179, 0.8055, 0.7392], ["O", 0.1801, 0.8251, 0.6382], ["Nb", 0.1846, 0.1591, 0.9342], ["O", 0.141, 0.8153, 0.9635], ["La", 0.4473, 0.3019, 0.6713], ["Nb", 0.3796, 0.5368, 0.935], ["Nb", 0.9249, 0.1407, 0.8681], ["La", 0.9264, 0.3529, 0.7385], ["O", 0.0159, 0.4987, 0.6404], ["O", 0.5353, 0.6596, 0.9122], ["O", 0.3962, 0.5752, 0.744], ["Nb", 0.4693, 0.1684, 0.7462], ["O", 0.103, 0.5949, 0.7614], ["O", 0.2048, 0.455, 0.8139], ["O", 0.4804, 0.9868, 0.6394], ["O", 0.8394, 0.1763, 0.6378], ["O", 0.9622, 0.6778, 0.6969], ["La", 0.0466, 0.9087, 0.668], ["Nb", 0.8679, 0.9641, 0.7269], ["O", 0.9921, 0.0177, 0.6361], ["O", 0.8282, 0.1134, 0.7205], ["Nb", 0.3319, 0.8372, 0.6689], ["O", 0.5065, 0.5019, 0.6378], ["O", 0.0218, 0.0186, 0.9631], ["Nb", 0.8202, 0.8156, 0.7972], ["O", 0.1901, 0.8846, 0.8481], ["O", 0.4696, 0.8764, 0.8715], ["O", 0.498, 0.8672, 0.6899], ["La", 0.6042, 0.7303, 0.8585], ["O", 0.0548, 0.9921, 0.7256], ["La", 0.5791, 0.3576, 0.9266], ["O", 0.3928, 0.5047, 0.8585], ["O", 0.4961, 0.0551, 0.8313], ["O", 0.3426, 0.4749, 0.6847], ["La", 0.9598, 0.3404, 0.9299]]}, "definitions": "The barrier for holes is the channel's valence edge less the insulator's, and that for electrons is the insulator's conduction edge less the channel's. By our own rule, the glass's valence edge passes over one filled level for every 20 anions, which in oxides usually puts it 0.2 to 0.7 eV under the highest, and with nitrogen can put it further. Its conduction edge passes over up to as many empty levels that are spread over fewer than ten atoms.", "run_times": ["r²SCAN and HSE06 on the channel's crystal (8 atoms): 8 s on 16 vCPUs (Intel Xeon).", "melt, quench and vibrations of the glass with PET-MAD, 6 runs (96 atoms): 1,830 to 2,358 s each on 4 vCPUs (AMD EPYC).", "r²SCAN relaxation of the glass in the DFT code, 6 runs (96 atoms): 200 to 916 s each on 16 vCPUs (AMD EPYC).", "levels of the glass in the DFT code, once with HSE06 and twice with dielectric-dependent PBE0, 6 runs (96 atoms): 263 to 400 s each on 16 vCPUs (AMD EPYC, Intel Xeon).", "melt and quench of the insulator on the channel with PET-MAD, 10 runs (270 atoms): 565 to 1,582 s each on 16 vCPUs (AMD EPYC, Intel Xeon).", "r²SCAN relaxation of the stack in the DFT code, 10 runs (366 atoms): 284 to 599 s each on 16 vCPUs (AMD EPYC, Intel Xeon)."]}